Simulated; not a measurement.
{"formula": "Ca3As2F", "space_group": "C2/c", "property": "band gap", "method": {"name": "HSE06, without phonons or spin–orbit coupling, but for the values that name the coupling", "program": "dft", "known_error": "In our tests on 150 semiconductors to which it gave 1 to 4 eV, HSE06 missed the measured gap by 0.3 eV on average, and was up to about 1 eV too narrow in ionic ones."}, "notes": ["Coordinates of k are in the reciprocal axes of the conventional cell."], "structure": {"cell": {"a": 6.068, "b": 13.716, "c": 13.84, "beta": 99.65}, "sites": [["Ca", "4e", 0, 0.002, 0.25], ["Ca", "4e", 0, 0.3897, 0.25], ["Ca", "8f", 0.188, 0.3145, 0.8742], ["Ca", "8f", 0.241, 0.086, 0.5194], ["As", "8f", 0.1618, 0.1991, 0.3231], ["As", "8f", 0.2393, 0.1053, 0.9251], ["F", "8f", 0.2139, 0.4968, 0.8359]], "relaxed_in": "r²SCAN", "starting_structure": "a calculated one from the Alexandria database"}, "values": {"band_gap_eV": 1.44, "gap_type": "indirect", "valence_top_at": "Γ", "conduction_bottom_at": "zone-boundary point k = (0.5, 0.5, −0.5)", "least_direct_gap_eV": 1.62, "least_direct_gap_at": "Γ", "band_gap_with_spin_orbit_eV": 1.43}, "ground_state": {"method": "r²SCAN", "program": "dft", "energy_above_hull_meV_per_atom": 66, "band_gap_eV": 1.03, "magnetic_order": "none"}, "notes_on_the_results": {"notes": ["The gap with spin–orbit coupling is HSE06's, less the 0.01 eV that the coupling takes from the gap in r²SCAN on this structure."]}, "run_times": {"this_property": ["HSE06 single point with band energies (24 atoms, 30 k-points, bands at 6 k-points): 34 s on 32 vCPUs (AMD EPYC).", "r²SCAN+SOC single point with band energies (24 atoms, 24 k-points, with a search for the band edges over many further k-points): 37 s on 16 vCPUs (AMD EPYC).", "Together these used 28 vCPU-minutes.", "Of these, the runs added for a study of the band edges with spin–orbit coupling (methods run: r²SCAN+SOC) used 9.9 vCPU-minutes.", "A calculation may also rest on runs that weren't added for it."]}}